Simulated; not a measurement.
{"formula": "SrRhSb", "space_group": "Pnma", "property": "orbital make-up of the electronic states", "method": {"name": "r²SCAN, with Löwdin's projections of the states", "program": "our DFT code", "known_error": "In our tests on 61 crystals, our DFT code and VASP agreed within 0.05 eV on a centre and 1 point on a share nine times in ten, but another choice of orbitals often changes a share by 10 to 60% of itself, and typically moves a centre by 0.1 eV, or by 0.3 for an early metal's d and 0.7 for a metal's p."}, "notes": ["Our DFT code projects the states on free atoms' orbitals, made orthogonal by Löwdin's method, and our own script averages over energy, so counts and shares are approximate.", "A shell's centre is the mean energy of the middle 80% of its filled states, over all its element's atoms, and its marks are the means around their 10% and 90% points. Its count includes its share of the bonds, so a formally empty shell has one too.", "Energies are from the Fermi level, and states are counted down to −12 eV, or −17 for Sb 5s and Sb 5p. A shell may have gaps between its marks, so its centre is a mean and needn't be a level. Weight in a distant band can pull a mark far out, and the centre too.", "Densities of states are of both spins, and are converged to about 5%, except beside narrow peaks and in dips. Those at the Fermi level are averaged over about 0.1 eV, so beside a steep edge they take in its tail.", "The rest of the states lies in shells that aren't named, such as most elements' outer s, or in no orbital, as between the atoms. Most metals' empty p shells aren't projected on, so their neighbours' counts and shares take in part of that weight.", "The empty d shell of Sr is projected on for the shares, and not for the counts.", "The d shell of Sr is wide enough to take in part of the neighbours' states, so its weight at the Fermi level can be too high.", "These states are calculated without spin–orbit coupling, which would split Sb 5p."], "values": {"filled_shells": {"Rh 4d": {"electrons_per_atom": 8.7, "centre_eV": -2.0, "lower_mark_eV": -3.6, "upper_mark_eV": -0.8}, "Sb 5s": {"electrons_per_atom": 1.6, "centre_eV": -9.7, "lower_mark_eV": -10.2, "upper_mark_eV": -6.9}, "Sb 5p": {"electrons_per_atom": 3.9, "centre_eV": -3.09, "lower_mark_eV": -4.5, "upper_mark_eV": -0.5}}, "states_at_the_fermi_level_per_eV_per_atom": 0.6, "mean_states_per_eV_per_atom_in_ranges_from_the_fermi_level": {"−1.5 to 0 eV": 0.84, "−0.3 to 0 eV": 0.58, "0 to 0.3 eV": 0.54, "0 to 1.5 eV": 0.41}, "shares_at_the_fermi_level_percent": {"Rh 4d": 42, "Sb 5p": 30, "Sr 4d": 19, "Sb 5s": 2, "the rest": 7}, "states_at_the_fermi_level_per_eV_per_atom_of_its_element": {"Sr 4d": 0.34, "Rh 4d": 0.76, "Sb 5s": 0.037, "Sb 5p": 0.53}}, "structure": {"cell": {"a": 7.731, "b": 4.737, "c": 7.752}, "sites": [["Sr", "4c", 0.0169, 0.25, 0.1881], ["Rh", "4c", 0.3207, 0.25, 0.9096], ["Sb", "4c", 0.179, 0.25, 0.588]], "relaxed_in": "r²SCAN", "starting_structure": "a calculated one from the Alexandria database"}, "ground_state": {"method": "r²SCAN", "program": "our DFT code", "energy_above_hull_meV_per_atom": 55, "magnetic_order": "none"}, "notes_on_the_results": {"notes": ["Within 1.5 eV of the Fermi level the density of states, per eV and atom and averaged over about 0.1 eV, is highest (1.96) at the lower end of that range. Within 1.5 eV of the Fermi level it is lowest (0.16) at the upper end of that range.", "The remaining notes are on the crystal's structure and ground state.", "The crystal lies 55 meV per atom above another structure of this formula, one from Alexandria in space group P2_1/c."]}, "run_times": {"this_property": ["Our DFT code, r²SCAN single point with density of states, 2 runs (12 atoms, 200 k-points, 1,134-point k-mesh for the density of states): 50 to 56 s each on 16 vCPUs (Intel Xeon).", "Of these, the runs added for the analysis of the shells (methods run: r²SCAN) used 15 vCPU-minutes.", "Of these, the runs added for the analysis of the Fermi level (methods run: r²SCAN) used 13 vCPU-minutes.", "A calculation may also rest on runs that weren't added for it."]}}